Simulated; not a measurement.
{"formula": "Rb3KU2Te6", "space_group": "C2/m", "property": "magnetic ground state among collinear orders", "method": {"name": "r²SCAN+rVV10", "program": "dft", "known_error": "On compounds of Ce, Yb and the actinides in our tests, it told rightly whether a magnet has a net moment or is an antiferromagnet in 29 of 41, and gave moments to 30 of 43 that have no magnetic order. Its competing phases and elements may have used any of our builds. Put on one zero, their energies agreed within 0.13 meV per atom in nine of ten, but about one magnetic run in fifty ended in another state."}, "notes": ["The moments are spins alone, and a site's is that within a sphere whose radius is about 0.4 of its atom's shortest bond.", "A label such as Te1 counts that element's sites, in the structure's order.", "A partly filled 5f shell has several states in r²SCAN, and a calculation can end in one that is up to 0.1 eV per atom above the lowest, with another gap and another ranking of the magnetic orders.", "The moments on uranium are the spins alone, without the orbital moment, which opposes the spin and is usually as large or larger. The real moments on uranium, and their order, may be quite different, or they may vanish.", "Spin–orbit coupling, which is left out, splits the 5f bands of uranium, and may change the band gap markedly.", "With moments on an open 5f shell, the gap in r²SCAN+rVV10 was typically one to two thirds of HSE06's in our tests, both without spin–orbit coupling, which may narrow them."], "caution": "Some of these results are doubtful; see the notes after them.", "values": {"magnetic_order": "antiferromagnetic", "kind_of_order_is_decided_in_this_method": true, "net_moment_μB_per_formula_unit": 0.0, "site_moments_μB": {"U": [2.15, -2.15], "Te1": [0.05, -0.05], "Te3": [0.07, -0.07]}, "list_of_orders": [{"order": "the ground state's order (spins opposed in none of the U–U pairs at 4.63 Å, all at 4.71 Å, all at 8.25 Å and all at 8.73 Å)", "energy_meV_per_magnetic_atom": -3.2}, {"order": "spins opposed in none of the U–U pairs at 4.63 Å, all at 4.71 Å, none at 8.25 Å and none at 8.73 Å", "energy_meV_per_magnetic_atom": -3.1}, {"order": "spins opposed in none of the U–U pairs at 4.63 Å, all at 4.71 Å, all at 8.25 Å and none at 8.73 Å", "energy_meV_per_magnetic_atom": -3.1}, {"order": "spins opposed in none of the U–U pairs at 4.63 Å, all at 4.71 Å, none at 8.25 Å and all at 8.73 Å", "energy_meV_per_magnetic_atom": -3.1}, {"order": "spins opposed in all of the U–U pairs at 4.63 Å, half at 4.71 Å, none at 8.25 Å and half at 8.73 Å", "energy_meV_per_magnetic_atom": -2.4}, {"order": "parallel spins", "energy_meV_per_magnetic_atom": 0}]}, "structure": {"cell": {"a": 21.328, "b": 4.642, "c": 10.07, "beta": 106.79}, "sites": [["Rb", "2a", 0, 0, 0], ["Rb", "4i", 0.3454, 0, 0.6653], ["K", "2c", 0, 0, 0.5], ["U", "4i", 0.3319, 0, 0.1683], ["Te", "4i", 0.1727, 0, 0.6318], ["Te", "4i", 0.1791, 0, 0.0551], ["Te", "4i", 0.4746, 0, 0.2406]], "relaxed_in": "r²SCAN+rVV10", "starting_structure": "a calculated one from the Alexandria database"}, "ground_state": {"method": "r²SCAN+rVV10", "program": "dft", "energy_above_hull_meV_per_atom": 17}, "notes_on_the_results": {"notes": ["By their coarse meshes of k-points, the list's energies can be several meV off.", "Spins are parallel out to 4.64 Å, and opposed in all of the U–U pairs at 4.72 Å. The spins form alternating (100) layers, 3.4 to 6.9 Å apart.", "This is the lowest state found from 11 collinear starts. The list's distances and energies, per U, are from rougher runs with fewer k-points, on the structure relaxed from parallel spins. With the two compared states relaxed and with the full k-points, this state lies 2.6 meV per U below parallel spins. The list leaves out further states, from −2.1 up. In the list, the state at 0 is a metal.", "Its bands and formation energy have no values with spin–orbit coupling, since the further runs for that didn't find the crystal's gap again, even without the coupling.", "The sizes of their spin moments in μB with the coupling, and in brackets without it, are: U 1.99 (2.19)."]}}